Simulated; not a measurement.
{"series": "A molecule breaks one of a surface atom's bonds (the etchant: HF; the proton's relay: none; the surface: Si(100)-(2×1), with one NH₂ and one H on each dimer, and every NH₂ on the same side of the row; the site: 1; the atom's end groups: (NH₂); the atom's bonds to the solid: 3; the kind of bond: one to the solid)", "what_changes": "the bond", "about": "These values are gathered from the members' own records, and the series may have further members that aren't given here. A pair of members is compared in the methods that have both. The methods disagree on it if two put it in opposite orders, each by more than any stated margin, and it's otherwise too close to tell if one is within that margin. Signs are counted likewise. A percentage is null where the mean size is within the margin. Agreement between methods doesn't show that they're right.", "quantities": [{"quantity": "the saddle's energy from the gas, in eV", "methods_and_checks": [{"for": ["to *Si (a back bond)"], "about": "Plane-wave PAW DFT on slabs in VASP 6.6.1, with no zero-point terms. A learned potential proposed the structures, r²SCAN+rVV10 converged them, and any other method is a single point on those. Where 17 saddles from the same search were set against experiments, mostly for small molecules on silicon and metals, r²SCAN+rVV10's energy from the gas was off by 0.38 eV on average (70% of their mean size), and too low in 16. Against seven measured activation energies of eliminations from silanes, halodisilanes and germanes in the gas, r²SCAN+rVV10 with zero-point terms was off by 0.18 eV on average (8%), and missed our mark on the changes between like reactions (0.28 eV off, or about 100% of their mean size). On those molecules ωB97M-V (7%) and CCSD(T) (5%) met our marks. The highest step of one atom's removal didn't predict the measured activation energies of eight whole etches of Si and SiO₂, and missed our mark. Three of those, all by halogens or their atoms, had a stage for which no path to a stable product was found, and the other five were off by 0.8 eV on average (about 80%). These checks, and any counts of repeated searches, are from calculations in our DFT code, another code. The quickest 26 of 28 steps that were searched afresh in both codes had the same sort of outcome, though in one a search found only a part of the path. Their r²SCAN+rVV10 barriers and other energies differed by a mean 0.018 eV (under 2%), and by at most 0.05 eV but for two reaction energies (0.13 and 0.28 eV), whose searches probably found different products. The other 2 weren't compared. RPBE has no dispersion term, so can put a state that dispersion binds, as it does a large adsorbed molecule, far too high. The methods' agreement is therefore also counted without it. A value “on a cluster” is a hybrid's on the slab, corrected to the named method on a cluster that is cut from it, and so isn't independent of that hybrid's."}, {"for": ["to *SiH (a dimer bond)"], "about": "Plane-wave PAW DFT on slabs in VASP 6.6.1, with no zero-point terms. A learned potential proposed the structures, r²SCAN+rVV10 converged them, and any other method is a single point on those. Where 17 saddles from the same search were set against experiments, mostly for small molecules on silicon and metals, r²SCAN+rVV10's energy from the gas was off by 0.38 eV on average (70% of their mean size), and too low in 16. Against seven measured activation energies of eliminations from silanes, halodisilanes and germanes in the gas, r²SCAN+rVV10 with zero-point terms was off by 0.18 eV on average (8%), and missed our mark on the changes between like reactions (0.28 eV off, or about 100% of their mean size). On those molecules ωB97M-V (7%) and CCSD(T) (5%) met our marks. The highest step of one atom's removal didn't predict the measured activation energies of eight whole etches of Si and SiO₂, and missed our mark. Three of those, all by halogens or their atoms, had a stage for which no path to a stable product was found, and the other five were off by 0.8 eV on average (about 80%). These checks, and any counts of repeated searches, are from calculations in our DFT code, another code. The quickest 26 of 28 steps that were searched afresh in both codes had the same sort of outcome, though in one a search found only a part of the path. Their r²SCAN+rVV10 barriers and other energies differed by a mean 0.018 eV (under 2%), and by at most 0.05 eV but for two reaction energies (0.13 and 0.28 eV), whose searches probably found different products. The other 2 weren't compared. RPBE has no dispersion term, so can put a state that dispersion binds, as it does a large adsorbed molecule, far too high. The methods' agreement is therefore also counted without it."}], "members": [{"member": "to *Si (a back bond)", "r²SCAN+rVV10": 0.95, "HSE06-D3(BJ)": 1.21, "rev-vdW-DF2": 0.89, "RPBE": 1.37, "ωB97M-V on a cluster": 1.21}, {"member": "to *SiH (a dimer bond)", "note": "A proton is held on the way by the surface's own N, so the surface helps this path as a base or a relay would. The acid first replaces the NH₂, and the freed NH₃ then binds again and gives up a proton as the dimer bond parts. That NH₃ is held by only 0.26 eV in r²SCAN+rVV10, so it would more often desorb, and leave the dimer whole. ", "r²SCAN+rVV10": -0.41, "HSE06-D3(BJ)": -0.26, "rev-vdW-DF2": -0.44, "RPBE": 0.08}], "agreement": {"margin": 0.03, "all methods but RPBE and ωB97M-V on a cluster": {"on_each_member's_sign": {"agree": 2, "disagree": 0}, "on_each_pair's_order": {"agree": 1, "disagree": 0}}, "all methods": {"on_each_member's_sign": {"agree": 1, "disagree": 1}, "on_each_pair's_order": {"agree": 1, "disagree": 0}}, "HSE06-D3(BJ) against r²SCAN+rVV10": {"on_each_member's_sign": {"agree": 2, "disagree": 0}, "on_each_pair's_order": {"agree": 1, "disagree": 0}, "mean_difference": 0.205, "mean_absolute_difference_as_percent_of_the_mean_size": 30.1, "mean_absolute_difference_in_changes_between_members_as_percent_of_their_mean_size": 8.1}, "rev-vdW-DF2 against r²SCAN+rVV10": {"on_each_member's_sign": {"agree": 2, "disagree": 0}, "on_each_pair's_order": {"agree": 1, "disagree": 0}, "mean_difference": -0.045, "mean_absolute_difference_as_percent_of_the_mean_size": 6.6, "mean_absolute_difference_in_changes_between_members_as_percent_of_their_mean_size": 2.2}, "RPBE against r²SCAN+rVV10": {"on_each_member's_sign": {"agree": 1, "disagree": 1}, "on_each_pair's_order": {"agree": 1, "disagree": 0}, "mean_difference": 0.455, "mean_absolute_difference_as_percent_of_the_mean_size": 66.9, "mean_absolute_difference_in_changes_between_members_as_percent_of_their_mean_size": 5.1}}}, {"quantity": "the adsorption energy, in eV", "methods_and_checks": [{"for": ["to *Si (a back bond)"], "about": "Plane-wave PAW DFT on slabs in VASP 6.6.1, with no zero-point terms. A learned potential proposed the structures, r²SCAN+rVV10 converged them, and any other method is a single point on those. Where 17 saddles from the same search were set against experiments, mostly for small molecules on silicon and metals, r²SCAN+rVV10's energy from the gas was off by 0.38 eV on average (70% of their mean size), and too low in 16. Against seven measured activation energies of eliminations from silanes, halodisilanes and germanes in the gas, r²SCAN+rVV10 with zero-point terms was off by 0.18 eV on average (8%), and missed our mark on the changes between like reactions (0.28 eV off, or about 100% of their mean size). On those molecules ωB97M-V (7%) and CCSD(T) (5%) met our marks. The highest step of one atom's removal didn't predict the measured activation energies of eight whole etches of Si and SiO₂, and missed our mark. Three of those, all by halogens or their atoms, had a stage for which no path to a stable product was found, and the other five were off by 0.8 eV on average (about 80%). These checks, and any counts of repeated searches, are from calculations in our DFT code, another code. The quickest 26 of 28 steps that were searched afresh in both codes had the same sort of outcome, though in one a search found only a part of the path. Their r²SCAN+rVV10 barriers and other energies differed by a mean 0.018 eV (under 2%), and by at most 0.05 eV but for two reaction energies (0.13 and 0.28 eV), whose searches probably found different products. The other 2 weren't compared. RPBE has no dispersion term, so can put a state that dispersion binds, as it does a large adsorbed molecule, far too high. The methods' agreement is therefore also counted without it. A value “on a cluster” is a hybrid's on the slab, corrected to the named method on a cluster that is cut from it, and so isn't independent of that hybrid's."}, {"for": ["to *SiH (a dimer bond)"], "about": "Plane-wave PAW DFT on slabs in VASP 6.6.1, with no zero-point terms. A learned potential proposed the structures, r²SCAN+rVV10 converged them, and any other method is a single point on those. Where 17 saddles from the same search were set against experiments, mostly for small molecules on silicon and metals, r²SCAN+rVV10's energy from the gas was off by 0.38 eV on average (70% of their mean size), and too low in 16. Against seven measured activation energies of eliminations from silanes, halodisilanes and germanes in the gas, r²SCAN+rVV10 with zero-point terms was off by 0.18 eV on average (8%), and missed our mark on the changes between like reactions (0.28 eV off, or about 100% of their mean size). On those molecules ωB97M-V (7%) and CCSD(T) (5%) met our marks. The highest step of one atom's removal didn't predict the measured activation energies of eight whole etches of Si and SiO₂, and missed our mark. Three of those, all by halogens or their atoms, had a stage for which no path to a stable product was found, and the other five were off by 0.8 eV on average (about 80%). These checks, and any counts of repeated searches, are from calculations in our DFT code, another code. The quickest 26 of 28 steps that were searched afresh in both codes had the same sort of outcome, though in one a search found only a part of the path. Their r²SCAN+rVV10 barriers and other energies differed by a mean 0.018 eV (under 2%), and by at most 0.05 eV but for two reaction energies (0.13 and 0.28 eV), whose searches probably found different products. The other 2 weren't compared. RPBE has no dispersion term, so can put a state that dispersion binds, as it does a large adsorbed molecule, far too high. The methods' agreement is therefore also counted without it."}], "members": [{"member": "to *Si (a back bond)", "r²SCAN+rVV10": -0.8, "HSE06-D3(BJ)": -0.75, "rev-vdW-DF2": -0.78, "RPBE": -0.5, "ωB97M-V on a cluster": -0.7}, {"member": "to *SiH (a dimer bond)", "r²SCAN+rVV10": -0.8, "HSE06-D3(BJ)": -0.74, "rev-vdW-DF2": -0.77, "RPBE": -0.48}], "agreement": {"margin": 0.03, "all methods but RPBE and ωB97M-V on a cluster": {"on_each_member's_sign": {"agree": 2, "disagree": 0}, "on_each_pair's_order": {"agree": 0, "disagree": 0, "too_close_to_tell": 1}}, "all methods": {"on_each_member's_sign": {"agree": 2, "disagree": 0}, "on_each_pair's_order": {"agree": 0, "disagree": 0, "too_close_to_tell": 1}}, "HSE06-D3(BJ) against r²SCAN+rVV10": {"on_each_member's_sign": {"agree": 2, "disagree": 0}, "on_each_pair's_order": {"agree": 0, "disagree": 0, "too_close_to_tell": 1}, "mean_difference": 0.055, "mean_absolute_difference_as_percent_of_the_mean_size": 6.9, "mean_absolute_difference_in_changes_between_members_as_percent_of_their_mean_size": null}, "rev-vdW-DF2 against r²SCAN+rVV10": {"on_each_member's_sign": {"agree": 2, "disagree": 0}, "on_each_pair's_order": {"agree": 0, "disagree": 0, "too_close_to_tell": 1}, "mean_difference": 0.025, "mean_absolute_difference_as_percent_of_the_mean_size": 3.1, "mean_absolute_difference_in_changes_between_members_as_percent_of_their_mean_size": null}, "RPBE against r²SCAN+rVV10": {"on_each_member's_sign": {"agree": 2, "disagree": 0}, "on_each_pair's_order": {"agree": 0, "disagree": 0, "too_close_to_tell": 1}, "mean_difference": 0.31, "mean_absolute_difference_as_percent_of_the_mean_size": 38.8, "mean_absolute_difference_in_changes_between_members_as_percent_of_their_mean_size": null}}}, {"quantity": "the reaction energy, in eV", "methods_and_checks": [{"for": ["to *Si (a back bond)"], "about": "Plane-wave PAW DFT on slabs in VASP 6.6.1, with no zero-point terms. A learned potential proposed the structures, r²SCAN+rVV10 converged them, and any other method is a single point on those. Where 17 saddles from the same search were set against experiments, mostly for small molecules on silicon and metals, r²SCAN+rVV10's energy from the gas was off by 0.38 eV on average (70% of their mean size), and too low in 16. Against seven measured activation energies of eliminations from silanes, halodisilanes and germanes in the gas, r²SCAN+rVV10 with zero-point terms was off by 0.18 eV on average (8%), and missed our mark on the changes between like reactions (0.28 eV off, or about 100% of their mean size). On those molecules ωB97M-V (7%) and CCSD(T) (5%) met our marks. The highest step of one atom's removal didn't predict the measured activation energies of eight whole etches of Si and SiO₂, and missed our mark. Three of those, all by halogens or their atoms, had a stage for which no path to a stable product was found, and the other five were off by 0.8 eV on average (about 80%). These checks, and any counts of repeated searches, are from calculations in our DFT code, another code. The quickest 26 of 28 steps that were searched afresh in both codes had the same sort of outcome, though in one a search found only a part of the path. Their r²SCAN+rVV10 barriers and other energies differed by a mean 0.018 eV (under 2%), and by at most 0.05 eV but for two reaction energies (0.13 and 0.28 eV), whose searches probably found different products. The other 2 weren't compared. RPBE has no dispersion term, so can put a state that dispersion binds, as it does a large adsorbed molecule, far too high. The methods' agreement is therefore also counted without it. A value “on a cluster” is a hybrid's on the slab, corrected to the named method on a cluster that is cut from it, and so isn't independent of that hybrid's."}, {"for": ["to *SiH (a dimer bond)"], "about": "Plane-wave PAW DFT on slabs in VASP 6.6.1, with no zero-point terms. A learned potential proposed the structures, r²SCAN+rVV10 converged them, and any other method is a single point on those. Where 17 saddles from the same search were set against experiments, mostly for small molecules on silicon and metals, r²SCAN+rVV10's energy from the gas was off by 0.38 eV on average (70% of their mean size), and too low in 16. Against seven measured activation energies of eliminations from silanes, halodisilanes and germanes in the gas, r²SCAN+rVV10 with zero-point terms was off by 0.18 eV on average (8%), and missed our mark on the changes between like reactions (0.28 eV off, or about 100% of their mean size). On those molecules ωB97M-V (7%) and CCSD(T) (5%) met our marks. The highest step of one atom's removal didn't predict the measured activation energies of eight whole etches of Si and SiO₂, and missed our mark. Three of those, all by halogens or their atoms, had a stage for which no path to a stable product was found, and the other five were off by 0.8 eV on average (about 80%). These checks, and any counts of repeated searches, are from calculations in our DFT code, another code. The quickest 26 of 28 steps that were searched afresh in both codes had the same sort of outcome, though in one a search found only a part of the path. Their r²SCAN+rVV10 barriers and other energies differed by a mean 0.018 eV (under 2%), and by at most 0.05 eV but for two reaction energies (0.13 and 0.28 eV), whose searches probably found different products. The other 2 weren't compared. RPBE has no dispersion term, so can put a state that dispersion binds, as it does a large adsorbed molecule, far too high. The methods' agreement is therefore also counted without it."}], "members": [{"member": "to *Si (a back bond)", "note": "It's to the lowest product found. The path's own is -0.77 eV in r²SCAN+rVV10.", "r²SCAN+rVV10": -0.95, "HSE06-D3(BJ)": -0.7, "rev-vdW-DF2": -0.81, "RPBE": -0.33}, {"member": "to *SiH (a dimer bond)", "note": "It's to the lowest product found. The path's own is -1.50 eV in r²SCAN+rVV10.", "r²SCAN+rVV10": -1.57, "HSE06-D3(BJ)": -1.38, "rev-vdW-DF2": -1.4, "RPBE": -0.84}], "agreement": {"margin": 0.03, "all methods but RPBE": {"on_each_member's_sign": {"agree": 2, "disagree": 0}, "on_each_pair's_order": {"agree": 1, "disagree": 0}}, "all methods": {"on_each_member's_sign": {"agree": 2, "disagree": 0}, "on_each_pair's_order": {"agree": 1, "disagree": 0}}, "HSE06-D3(BJ) against r²SCAN+rVV10": {"on_each_member's_sign": {"agree": 2, "disagree": 0}, "on_each_pair's_order": {"agree": 1, "disagree": 0}, "mean_difference": 0.22, "mean_absolute_difference_as_percent_of_the_mean_size": 17.5, "mean_absolute_difference_in_changes_between_members_as_percent_of_their_mean_size": 9.7}, "rev-vdW-DF2 against r²SCAN+rVV10": {"on_each_member's_sign": {"agree": 2, "disagree": 0}, "on_each_pair's_order": {"agree": 1, "disagree": 0}, "mean_difference": 0.155, "mean_absolute_difference_as_percent_of_the_mean_size": 12.3, "mean_absolute_difference_in_changes_between_members_as_percent_of_their_mean_size": 4.8}, "RPBE against r²SCAN+rVV10": {"on_each_member's_sign": {"agree": 2, "disagree": 0}, "on_each_pair's_order": {"agree": 1, "disagree": 0}, "mean_difference": 0.675, "mean_absolute_difference_as_percent_of_the_mean_size": 53.6, "mean_absolute_difference_in_changes_between_members_as_percent_of_their_mean_size": 17.7}}}]}